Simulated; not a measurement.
{"material": "amorphous SiO₂/largely crystalline HfO₂ with an oxide layer of 75% Te and 25% La", "family": "dipole layers between amorphous silica and largely crystalline hafnia", "design": {"dopant": "Te", "codopant": "La", "share": 25}, "added_cations_1e14_per_cm2": {"La": 1.81, "Te": 5.44}, "method": "Learned potentials made this structure. NEP89 quenched the two films, and PET-MAD relaxed them, and then, with every mass set to 25 u, melted the middle of the stack at 5000 K, held it at 3200 K for 4.5 ps, cooled it to 1400 K in 9 ps and then to 100 K, and relaxed it. r²SCAN at 500 eV (PAW, Γ point, dipole correction) then relaxed it for up to 12 steps, towards 0.12 eV/Å. Atoms tagged 0 stayed where the potentials put them, and those tagged 2 moved as one body. The undoped stacks' and crystalline oxides' values were calculated beforehand in the DFT code, with the same PAW files. A threshold shift is the vacuum step of a blank, which is the same stack with a layer of HfO₂, less this stack's.", "check_against_measurements": "This method missed its check: for six elements, differences between mean shifts were 0.32 V off, where 0.25 was allowed and predicting no change gives 0.44. That supports a large change's direction, and not its size. The other quantities are unchecked. No measured shift was compared for Te.", "limits": "There is no silicon channel, gate metal or fixed charge, and the layer was put at the interface by hand. The potentials have no explicit long-range electrostatics. PET-MAD's energies favour large dipoles more than r²SCAN's do, so it probably exaggerates differences between layers. The slab's free faces can set its gap. The melt's height is fixed by an assumed volume for each oxide, which the added thickness mostly repeats.", "note": "This is one small glass. Its step scatters from glass to glass by 0.6 to 1.2 V, depending on the layer, so only the mean of many is a prediction. A state's shares are as the DFT code divides it among the atoms, and another division would give other shares.", "zero_of_the_shifts": "The blank only adds HfO₂ to HfO₂, which should shift nothing, yet its vacuum step lies 0.26 ± 0.05 V from that of the stack with no layer, for an unknown cause. So the zero of these shifts is unsure by about that much, and those from the blank were mostly more negative than the measured ones.", "threshold_shift_of_all_cells_V": {"mean": -0.716, "standard_error": 0.081, "cells": 128, "mean_from_the_stack_with_no_layer": -0.451}, "r2SCAN": {"vacuum_step_hafnia_less_silica_eV": -1.491, "slab_gap_eV": 3.601, "highest_filled_state_shares": {"Si": 0.0, "O": 0.73, "Hf": 0.02, "La": 0.0, "Te": 0.25}, "lowest_empty_state_shares": {"Si": 0.01, "O": 0.4, "Hf": 0.05, "La": 0.2, "Te": 0.35}, "threshold_shift_V": -0.601, "largest_force_left_eV_per_angstrom": 0.069, "dopants": {"La": {"effective_coordination_number": 4.9, "oxygen_bond_angstrom": 2.398, "share_of_its_oxygens_on_Si": 0.69, "share_of_its_oxygens_on_Hf": 0.08}, "Te": {"effective_coordination_number": 3.33, "oxygen_bond_angstrom": 1.924, "share_of_its_oxygens_on_Si": 0.21, "share_of_its_oxygens_on_Hf": 0.58}}, "Si_O_Si_bridges": 45, "oxygens_on_one_Si": 7, "O_O_bonds": 0}, "structure_from_the_learned_potentials": {"cell_angstrom": [10.5, 10.5, 30.0], "elements": "Si O Si Si Si O O O O Si O O Si O O O O O Si O O Si O O Si Si O Si O Si O O O O Si O O Si O Si O O O Si Si O Si Si Si O Si O O O Si O O O O O O O O Si O O O O O Si O O O Hf Hf Hf Hf Hf Hf O Hf O Hf O O O O O Hf Hf O O O O Hf O O O Hf O O O O O Hf O O O O Hf Hf Hf Hf O O O O O O O O Hf O Hf O O O Hf O O O O Hf O O O O Hf O Hf O O Hf O O O O O La O La Te Te O O Te Te O O O Te O O O O O Te", "tags": "11110110001110111110001100100110001001000111100100111100011001000011011112122121111121212221122221111212121121221211221111211221112211222222122211111111111111111111111", "positions_angstrom": [[9.124, 8.443, 12.043], [8.739, 9.998, 12.194], [6.458, 7.367, 12.012], [2.701, 7.949, 9.509], [8.864, 7.868, 6.469], [0.35, 0.339, 11.345], [1.22, 4.344, 11.83], [5.533, 2.681, 6.806], [7.373, 4.471, 6.166], [2.384, 2.802, 9.022], [3.123, 10.392, 11.9], [9.31, 4.119, 10.445], [5.084, 4.592, 11.826], [10.433, 10.126, 8.697], [3.512, 9.404, 9.454], [8.828, 1.187, 9.937], [9.183, 8.033, 10.455], [3.244, 1.67, 9.812], [7.952, 7.463, 9.54], [9.747, 3.645, 5.518], [7.304, 3.575, 8.611], [9.928, 2.061, 5.898], [6.163, 5.741, 12.359], [10.38, 7.904, 12.962], [4.35, 5.27, 8.926], [6.373, 3.944, 7.317], [2.28, 7.684, 11.015], [0.784, 9.171, 7.685], [3.167, 4.187, 8.807], [2.187, 4.683, 13.079], [2.132, 3.577, 14.225], [6.188, 0.344, 5.788], [8.029, 0.079, 7.633], [1.421, 7.861, 8.371], [0.145, 3.46, 11.054], [2.064, 2.247, 7.559], [4.922, 0.519, 8.14], [6.067, 1.433, 11.969], [10.311, 8.581, 6.548], [8.949, 4.845, 6.299], [3.718, 6.763, 9.006], [10.345, 6.629, 15.372], [7.894, 7.598, 12.699], [8.502, 4.54, 9.126], [4.225, 0.364, 9.6], [1.906, 10.106, 7.002], [2.13, 1.106, 6.425], [9.222, 0.945, 11.513], [5.07, 1.144, 6.64], [5.334, 5.141, 7.658], [5.468, 9.568, 13.946], [5.408, 8.349, 12.771], [5.465, 0.725, 10.656], [7.794, 5.876, 9.626], [7.746, 10.481, 6.027], [3.649, 1.097, 5.842], [9.071, 6.394, 5.794], [5.141, 4.795, 10.251], [5.616, 3.077, 12.225], [9.815, 1.931, 7.527], [0.899, 1.515, 5.427], [5.702, 0.541, 13.268], [9.45, 4.824, 7.856], [9.256, 0.728, 8.466], [8.181, 7.773, 7.954], [7.981, 8.925, 5.588], [3.664, 4.93, 12.466], [7.676, 1.702, 12.062], [8.751, 1.072, 5.31], [10.489, 6.454, 13.773], [6.588, 7.829, 10.435], [0.975, 2.877, 9.813], [5.47, 7.867, 17.184], [6.936, 9.069, 24.261], [1.804, 7.444, 19.435], [8.686, 6.485, 23.162], [5.184, 1.234, 23.159], [3.532, 4.802, 20.633], [5.184, 6.483, 23.163], [10.345, 0.94, 19.104], [6.925, 4.727, 20.471], [0.41, 5.917, 19.107], [6.986, 10.348, 20.583], [3.631, 8.642, 19.409], [1.683, 10.364, 24.63], [8.675, 3.64, 20.601], [10.439, 5.077, 22.682], [8.772, 6.217, 20.884], [10.435, 9.072, 24.261], [1.684, 6.484, 23.166], [10.432, 10.326, 22.677], [1.764, 6.219, 21.098], [1.826, 3.666, 20.327], [3.433, 10.321, 22.675], [10.435, 3.82, 24.263], [6.936, 2.347, 22.871], [1.682, 2.67, 24.687], [3.411, 6.04, 19.018], [8.351, 7.582, 19.345], [10.351, 3.573, 18.588], [6.48, 8.626, 19.674], [8.686, 7.921, 24.688], [7.119, 3.556, 15.493], [5.184, 10.362, 24.632], [5.073, 7.258, 19.117], [10.436, 7.602, 22.871], [6.858, 6.171, 19.056], [7.264, 3.688, 18.462], [8.683, 10.363, 24.636], [3.291, 10.362, 20.483], [8.686, 1.234, 23.161], [3.435, 9.07, 24.26], [10.376, 10.094, 20.588], [1.685, 7.924, 24.69], [5.137, 6.301, 21.027], [6.732, 9.307, 15.001], [6.937, 10.32, 22.676], [3.434, 7.596, 22.874], [8.686, 9.004, 20.747], [8.682, 1.04, 21.032], [2.201, 4.243, 17.037], [1.481, 2.085, 19.008], [10.434, 2.354, 22.868], [8.592, 2.172, 19.027], [1.413, 7.218, 17.269], [6.936, 7.596, 22.872], [8.682, 5.112, 24.633], [0.394, 5.118, 17.208], [1.206, 1.697, 16.904], [4.084, 9.422, 14.676], [5.185, 2.67, 24.686], [3.431, 5.069, 22.68], [10.453, 4.708, 20.562], [1.295, 10.426, 13.933], [6.932, 5.07, 22.678], [3.434, 2.347, 22.872], [5.183, 5.111, 24.635], [3.434, 3.818, 24.263], [8.686, 2.671, 24.689], [1.682, 1.236, 23.158], [5.13, 0.581, 21.029], [5.185, 7.921, 24.686], [6.935, 3.818, 24.261], [1.685, 5.113, 24.642], [7.127, 0.868, 18.932], [1.583, 9.008, 20.726], [9.53, 5.342, 13.189], [3.092, 0.999, 18.886], [2.572, 8.473, 13.136], [9.936, 2.434, 12.148], [7.997, 3.808, 13.45], [6.358, 9.51, 16.913], [1.754, 1.013, 12.484], [10.036, 3.868, 15.81], [9.192, 6.676, 17.515], [6.164, 4.354, 16.915], [10.193, 1.958, 15.834], [4.531, 4.552, 15.31], [1.612, 6.124, 13.608], [1.604, 1.046, 20.998], [10.251, 8.136, 16.852], [4.833, 3.066, 17.393], [8.801, 1.611, 17.007], [5.19, 3.756, 20.488], [10.377, 8.552, 18.879], [8.045, 8.929, 17.504], [3.385, 3.196, 15.907]]}, "structure_after_r2SCAN": {"cell_angstrom": [10.5, 10.5, 30.0], "elements": "Si O Si Si Si O O O O Si O O Si O O O O O Si O O Si O O Si Si O Si O Si O O O O Si O O Si O Si O O O Si Si O Si Si Si O Si O O O Si O O O O O O O O Si O O O O O Si O O O Hf Hf Hf Hf Hf Hf O Hf O Hf O O O O O Hf Hf O O O O Hf O O O Hf O O O O O Hf O O O O Hf Hf Hf Hf O O O O O O O O Hf O Hf O O O Hf O O O O Hf O O O O Hf O Hf O O Hf O O O O O La O La Te Te O O Te Te O O O Te O O O O O Te", "tags": "11110110001110111110001100100110001001000111100100111100011001000011011112122121111121212221122221111212121121221211221111211221112211222222122211111111111111111111111", "positions_angstrom": [[9.06, 8.513, 12.042], [8.728, 10.074, 12.233], [6.398, 7.408, 11.97], [2.7, 7.948, 9.502], [8.864, 7.868, 6.469], [0.34, 0.347, 11.318], [1.195, 4.448, 11.709], [5.533, 2.681, 6.806], [7.373, 4.471, 6.166], [2.384, 2.802, 9.022], [3.103, 10.369, 11.848], [9.278, 4.068, 10.413], [5.05, 4.629, 11.824], [10.433, 10.126, 8.697], [3.516, 9.4, 9.441], [8.812, 1.192, 9.929], [9.129, 8.107, 10.459], [3.242, 1.669, 9.812], [7.934, 7.479, 9.533], [9.747, 3.645, 5.518], [7.304, 3.575, 8.611], [9.928, 2.061, 5.898], [6.098, 5.801, 12.362], [10.309, 7.952, 12.96], [4.35, 5.27, 8.926], [6.373, 3.944, 7.317], [2.267, 7.678, 11.008], [0.784, 9.171, 7.685], [3.167, 4.187, 8.807], [2.112, 4.735, 13.0], [1.948, 3.578, 14.085], [6.188, 0.344, 5.788], [8.029, 0.079, 7.633], [1.421, 7.861, 8.371], [0.132, 3.483, 11.022], [2.064, 2.247, 7.559], [4.922, 0.519, 8.14], [6.064, 1.492, 11.938], [10.311, 8.581, 6.548], [8.949, 4.845, 6.299], [3.718, 6.763, 9.006], [10.055, 6.504, 15.245], [7.811, 7.687, 12.685], [8.493, 4.548, 9.117], [4.226, 0.362, 9.6], [1.906, 10.106, 7.002], [2.13, 1.106, 6.425], [9.227, 0.986, 11.502], [5.07, 1.144, 6.64], [5.334, 5.141, 7.658], [5.4, 9.606, 13.835], [5.315, 8.404, 12.665], [5.474, 0.748, 10.637], [7.823, 5.891, 9.65], [7.746, 10.481, 6.027], [3.649, 1.097, 5.842], [9.071, 6.394, 5.794], [5.145, 4.813, 10.249], [5.581, 3.114, 12.207], [9.815, 1.931, 7.527], [0.899, 1.515, 5.427], [5.685, 0.59, 13.226], [9.45, 4.824, 7.856], [9.256, 0.728, 8.466], [8.181, 7.773, 7.954], [7.981, 8.925, 5.588], [3.612, 4.96, 12.438], [7.672, 1.77, 12.036], [8.751, 1.072, 5.31], [10.376, 6.448, 13.662], [6.546, 7.833, 10.387], [0.972, 2.862, 9.804], [5.115, 7.851, 17.005], [6.516, 9.033, 24.078], [1.406, 7.418, 19.261], [8.266, 6.449, 22.979], [4.764, 1.197, 22.977], [3.139, 4.783, 20.454], [4.764, 6.446, 22.98], [9.942, 0.901, 18.924], [6.543, 4.689, 20.293], [0.052, 5.856, 18.897], [6.564, 10.335, 20.399], [3.222, 8.622, 19.235], [1.263, 10.328, 24.448], [8.29, 3.598, 20.428], [10.019, 5.04, 22.5], [8.375, 6.178, 20.698], [10.016, 9.036, 24.079], [1.264, 6.447, 22.984], [10.012, 10.29, 22.495], [1.337, 6.196, 20.917], [1.423, 3.646, 20.16], [3.013, 10.285, 22.493], [10.015, 3.784, 24.081], [6.516, 2.31, 22.689], [1.263, 2.634, 24.504], [3.007, 6.016, 18.839], [7.912, 7.566, 19.178], [9.952, 3.529, 18.389], [6.044, 8.606, 19.521], [8.266, 7.885, 24.506], [6.769, 3.577, 15.343], [4.764, 10.326, 24.45], [4.654, 7.241, 18.927], [10.016, 7.566, 22.689], [6.438, 6.152, 18.903], [6.908, 3.694, 18.288], [8.263, 10.326, 24.454], [2.881, 10.339, 20.299], [8.266, 1.198, 22.978], [3.015, 9.033, 24.077], [9.955, 10.06, 20.41], [1.265, 7.887, 24.507], [4.696, 6.292, 20.848], [6.617, 9.261, 14.912], [6.517, 10.283, 22.493], [3.014, 7.56, 22.692], [8.261, 8.975, 20.575], [8.268, 1.009, 20.845], [1.824, 4.236, 16.873], [1.074, 2.055, 18.865], [10.014, 2.318, 22.686], [8.194, 2.138, 18.833], [1.036, 7.244, 17.116], [6.516, 7.56, 22.69], [8.262, 5.076, 24.45], [0.008, 5.065, 17.013], [0.862, 1.674, 16.752], [4.038, 9.49, 14.622], [4.765, 2.634, 24.503], [3.011, 5.033, 22.497], [10.051, 4.688, 20.379], [1.282, 10.541, 13.874], [6.512, 5.034, 22.495], [3.014, 2.311, 22.69], [4.763, 5.075, 24.453], [3.014, 3.782, 24.08], [8.266, 2.634, 24.506], [1.262, 1.199, 22.975], [4.715, 0.565, 20.851], [4.765, 7.885, 24.504], [6.515, 3.782, 24.078], [1.265, 5.077, 24.46], [6.72, 0.845, 18.739], [1.166, 8.987, 20.541], [9.466, 5.384, 12.937], [2.698, 0.991, 18.721], [2.49, 8.504, 13.117], [9.966, 2.45, 12.139], [7.987, 3.839, 13.462], [6.003, 9.482, 16.741], [1.773, 1.046, 12.388], [9.706, 3.739, 15.554], [8.799, 6.611, 17.339], [5.826, 4.409, 16.733], [9.875, 1.822, 15.662], [4.18, 4.595, 15.238], [1.514, 6.15, 13.588], [1.184, 1.018, 20.819], [9.841, 8.085, 16.719], [4.507, 3.147, 17.285], [8.459, 1.558, 16.81], [4.798, 3.745, 20.316], [9.958, 8.5, 18.708], [7.655, 8.879, 17.412], [3.071, 3.203, 15.816]]}, "run_times": ["melt and quench of 2 cells with the learned potential PET-MAD, 64 runs (167 atoms): 2,096 to 5,328 s each on 4 vCPUs (AMD EPYC, Intel Xeon).", "r²SCAN relaxation, 128 runs (167 atoms): 142 to 1,165 s each on 16 vCPUs (AMD EPYC, Intel Xeon).", "HSE06 single point, 4 runs (167 atoms): 651 to 1,505 s each on 16 vCPUs (AMD EPYC, Intel Xeon)."]}